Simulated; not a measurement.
{"formula": "TlCaPS4", "space_group": "P2_1/m", "property": "relaxed structure and formation energy", "method": {"name": "r²SCAN+rVV10", "program": "our DFT code"}, "notes": ["A learned potential took the relaxation's first steps, and DFT finished it. No distortion of lower symmetry was looked for, except any that an order of spins or orbitals brings, so the crystal may be unstable against one.", "The values with spin–orbit coupling rest on a further run, with no atom moved. All the others leave it out. In our tests on six compounds, our DFT code and VASP differed by 0.01 eV per atom on average in the coupling's effect on the formation energy.", "The hull is built from a list of measured and predicted phases of these elements, in the same method. Most of those were relaxed by a learned potential and then loosely by DFT, which in a few left the potential's cell as it was.", "Without spin–orbit coupling, which lowers free atoms of Tl, Pb, Bi and Po, the cohesive energy is too high.", "A label such as S1 counts that element's sites, in the structure's order.", "Our list of phases has no other structure of this formula, so none was compared.", "The gap in r²SCAN+rVV10 is typically 20 to 30% too narrow, by our tests."], "values": {"formation_energy_eV_per_atom": -1.056, "energy_above_hull_meV_per_atom": 0, "cohesive_energy_eV_per_atom": 3.97, "band_gap_eV": 2.41, "gap_is_direct": false, "least_direct_gap_eV": 2.42, "density_g_per_cm3": 3.95, "volume_Å3_per_atom": 24.21, "magnetic_order": "none", "formation_energy_with_spin_orbit_eV_per_atom": -1.032, "band_gap_with_spin_orbit_eV": 2.33, "least_direct_gap_with_spin_orbit_eV": 2.34, "dimensions_of_bonding": 3, "is_polar": false, "nearest_neighbours_Å": {"P–S": 2.03, "Ca–S": 2.83, "Tl–S": 3.2}, "neighbours": {"Tl": "8 S at 3.20 to 3.40 Å", "Ca": "8 S (6 at 2.83 to 2.95 and 2 at 3.40 Å) [1 more S at 3.85 Å]", "P": "4 S (1 at 2.03, 1 at 2.04 and 2 at 2.05 Å)", "S1": "1 P at 2.04 Å, 3 Ca (1 at 2.84 and 2 at 3.40 Å) and 1 Tl at 3.25 Å", "S2": "1 P at 2.03 Å, 1 Ca at 2.83 Å and 3 Tl (1 at 3.32 and 2 at 3.40 Å)", "S3": "1 P at 2.05 Å, 2 Ca at 2.91 and 2.95 Å and 2 Tl at 3.20 and 3.30 Å"}, "shortest_distances_of_other_pairs_Å": {"Ca–P": 3.39, "Tl–P": 3.72}, "lowest_mixture_of_other_formulas": [{"formula": "Ca2P2S6", "space_group": "P2_1/c", "share_of_atoms": 0.476, "formation_energy_eV_per_atom": -1.264, "structure_is_from": "the Materials Project"}, {"formula": "Tl3PS4", "space_group": "Pnma", "share_of_atoms": 0.381, "formation_energy_eV_per_atom": -0.512, "structure_is_from": "the Materials Project"}, {"formula": "CaS", "space_group": "Fm-3m", "share_of_atoms": 0.095, "formation_energy_eV_per_atom": -2.485, "structure_is_from": "the Materials Project"}, {"formula": "S", "share_of_atoms": 0.048}], "energy_above_that_mixture_meV_per_atom": -23}, "structure": {"cell": {"a": 6.442, "b": 6.535, "c": 8.452, "beta": 107.7}, "sites": [["Tl", "2e", 0.2328, 0.25, 0.4302], ["Ca", "2e", 0.2625, 0.25, 0.9482], ["P", "2e", 0.7072, 0.25, 0.8136], ["S", "2e", 0.8875, 0.25, 0.0588], ["S", "2e", 0.8961, 0.25, 0.66], ["S", "4f", 0.4976, 0.5019, 0.2296]], "relaxed_in": "r²SCAN+rVV10", "before_relaxation": {"source": "a calculated one from the Alexandria database", "space_group": "P2_1/m", "cell": {"a": 6.568, "b": 6.612, "c": 8.674, "beta": 106.83}, "sites": [["Tl", "2e", 0.2441, 0.25, 0.431], ["Ca", "2e", 0.2609, 0.25, 0.9484], ["P", "2e", 0.7128, 0.25, 0.8198], ["S", "2e", 0.8881, 0.25, 0.0576], ["S", "2e", 0.9011, 0.25, 0.6695], ["S", "4f", 0.4894, 0.5041, 0.222]]}}, "notes_on_the_results": {"notes": ["Through its 8 S, Tl shares faces with 2 Ca, edges with 4 Tl, 2 Ca and 3 P, and corners with 2 Tl, 4 Ca and 2 P. Through its 8 S, Ca shares faces with 2 Tl, edges with 2 Tl, 4 Ca and 4 P, and corners with 4 Tl and 2 Ca. Through its 4 S, P shares edges with 3 Tl and 4 Ca, and corners with 2 Tl.", "The formation energy is relative to hcp Tl, fcc Ca, black P (measured enthalpies usually start from red P or else from white P, which lies higher) and orthorhombic S₈.", "No moments survive from a start with parallel spins.", "The band gap is indirect, from a point near k = (0.16, 0, −0.01) to Γ. At their nearest, the two edges' k-points lie 0.16 Å⁻¹ apart. The least direct gap lies at Γ. Here k is in the reciprocal axes of the conventional cell."], "on_the_method": {"known_error": "On compounds with a large volume per atom in our tests, it missed measured formation enthalpies by 0.06 eV per atom and volumes by 1.7% on average. Its competing phases and elements may have used any of our builds. Put on one zero, their energies agreed within 0.13 meV per atom in nine of ten, but about one magnetic run in fifty ended in another state."}}, "run_times": {"relaxation_and_ground_state": ["The learned potential PET-MAD, first guess at the structure, which DFT may not use (14 atoms): 18 s on 4 vCPUs (Intel Xeon).", "Our DFT code, r²SCAN+rVV10 single point, 2 runs (14 atoms): 8 s (3×3×3 k-mesh) and 21 s (24 k-points, spin-polarised) on 4 vCPUs (Intel Xeon).", "Our DFT code, r²SCAN+rVV10 relaxation, 2 runs (14 atoms): 6 s (120 k-points, 2 steps) and 8 s (24 k-points, 8 steps) on 16 vCPUs (AMD EPYC).", "Our DFT code, r²SCAN+rVV10 single point with band energies (14 atoms, 30 k-points, bands at 75 k-points): 12 s on 16 vCPUs (Intel Xeon).", "Our DFT code, r²SCAN+rVV10 single point with band energies (14 atoms, 30 k-points, bands at 15 k-points): 15 s on 4 vCPUs (Intel Xeon).", "Our DFT code, r²SCAN+rVV10+SOC single point with band energies (14 atoms, 3×3×3 k-mesh, bands at 14 k-points): 24 s on 16 vCPUs (Intel Xeon).", "Together these used 17 vCPU-minutes."]}}